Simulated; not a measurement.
{"formula": "Mo3PtGaN", "space_group": "P2_13", "property": "electric field gradients and quadrupole couplings", "method": {"name": "r²SCAN", "program": "dft", "known_error": "In our tests on 74 crystals, 83 quadrupole couplings of various elements lay typically 10% from the measured ones, and within 25% four times in five, though small ones can be far off."}, "notes": ["The gradients are for atoms at rest. Vzz is the tensor's principal value of largest size. A coupling is the size of eQVzz/h, for the isotope's tabulated quadrupole moment Q (Stone, IAEA, INDC(NDS)-0833, 2021).", "Spin–orbit coupling is left out, which can move the gradients at and beside Pt. In our tests it moved some heavy elements' by next to nothing, and Bi's in Bi₂Se₃ by over half."], "caution": "Some of these results are doubtful; see the notes after them.", "structure": {"cell": {"a": 6.834}, "sites": [["Mo", "12b", 0.0328, 0.1201, 0.8], ["Pt", "4a", 0.5687, 0.5687, 0.5687], ["Ga", "4a", 0.1808, 0.1808, 0.1808], ["N", "4a", 0.8675, 0.8675, 0.8675]], "relaxed_in": "r²SCAN", "starting_structure": "a guess, made by putting other elements into another crystal's structure, and relaxing or resizing it with learned potentials"}, "values": {"sites": {"Mo": {"Vzz_1e21_V_per_m2": 7.28, "asymmetry": 0.57, "isotope": "95Mo", "quadrupole_coupling_size_MHz": 3.88, "highest_NQR_line_MHz": 1.1}, "Pt": {"Vzz_1e21_V_per_m2": null}, "Ga": {"Vzz_1e21_V_per_m2": -1.22, "asymmetry": 0.0, "Vzz_axis": "along ⟨111⟩", "isotope": "69Ga", "quadrupole_coupling_size_MHz": 5.05, "highest_NQR_line_MHz": 2.52}, "N": {"Vzz_1e21_V_per_m2": -0.04}}}, "ground_state": {"method": "r²SCAN", "program": "dft", "energy_above_hull_meV_per_atom": 0, "magnetic_order": "none"}, "notes_on_the_results": {"notes": ["In 10²¹ V/m², Vzz comes out as −4.97 (asymmetry 0.00) at Pt. That isn't given as a value, since it's what is left of large parts that cancel, on which our codes have disagreed.", "Among the atoms of Ga, Vzz lies along 4 different directions.", "By Löwdin's projections, Ga's p orbital along the axis of Vzz holds 0.87 electrons, and the two across it 0.86 each on average. These counts move charge from anions to cations, so they compare only between sites with like neighbours, and to about 0.03 electron. In our tests an imbalance of under 0.2 electron followed the gradient poorly.", "At Mo and N, a coarser mesh of k-points may change the gradient by up to a quarter, or by 0.04 × 10²¹ V/m² where it is small.", "At N the asymmetry comes out as 0.00, and 14N's coupling and highest NQR line as 0.018 and 0.014 MHz. Only Vzz is given as a value, and it shows only that the gradient is near zero, since in a metal so small a one may be mostly the k-mesh's noise."]}, "run_times": {"this_property": ["r²SCAN single point with electric field gradients (24 atoms, 686 k-points): 50 s on 16 vCPUs (Intel Xeon).", "r²SCAN single point with electric field gradients (24 atoms, 250 k-points): 74 s on 4 vCPUs (Intel Xeon).", "r²SCAN single point (24 atoms, 250 k-points): 1.7 min on 4 vCPUs (Intel Xeon).", "Together these used 25 vCPU-minutes."]}}